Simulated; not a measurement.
{"material": "amorphous SiO₂/largely crystalline HfO₂ with an oxide layer of 75% Na and 25% Ti", "family": "dipole layers between amorphous silica and largely crystalline hafnia", "design": {"dopant": "Ti", "codopant": "Na", "share": 75}, "added_cations_1e14_per_cm2": {"Na": 5.44, "Ti": 1.81}, "method": "Learned potentials made this structure. NEP89 quenched the two films, and PET-MAD relaxed them, and then, with every mass set to 25 u, melted the middle of the stack at 5000 K, held it at 3200 K for 4.5 ps, cooled it to 1400 K in 9 ps and then to 100 K, and relaxed it. r²SCAN at 500 eV (PAW, Γ point, dipole correction) then relaxed it for up to 12 steps, towards 0.12 eV/Å. Atoms tagged 0 stayed where the potentials put them, and those tagged 2 moved as one body. The undoped stacks' and crystalline oxides' values were calculated beforehand in the DFT code, with the same PAW files. A threshold shift is the vacuum step of a blank, which is the same stack with a layer of HfO₂, less this stack's.", "check_against_measurements": "This method missed its check: for six elements, differences between mean shifts were 0.32 V off, where 0.25 was allowed and predicting no change gives 0.44. That supports a large change's direction, and not its size. The other quantities are unchecked. No measured shift was compared for Na. Measured with Ti alone, in other stacks: about +0.25 V for 1 nm of its oxide (Maeng et al., Applied Physics Letters 96, 082905, 2010).", "limits": "There is no silicon channel, gate metal or fixed charge, and the layer was put at the interface by hand. The potentials have no explicit long-range electrostatics. PET-MAD's energies favour large dipoles more than r²SCAN's do, so it probably exaggerates differences between layers. The slab's free faces can set its gap. The melt's height is fixed by an assumed volume for each oxide, which the added thickness mostly repeats.", "note": "This is one small glass. Its step scatters from glass to glass by 0.6 to 1.2 V, depending on the layer, so only the mean of many is a prediction. A state's shares are as the DFT code divides it among the atoms, and another division would give other shares.", "zero_of_the_shifts": "The blank only adds HfO₂ to HfO₂, which should shift nothing, yet its vacuum step lies 0.26 ± 0.05 V from that of the stack with no layer, for an unknown cause. So the zero of these shifts is unsure by about that much, and those from the blank were mostly more negative than the measured ones.", "threshold_shift_of_all_cells_V": {"mean": -1.309, "standard_error": 0.075, "cells": 128, "mean_from_the_stack_with_no_layer": -1.045}, "r2SCAN": {"vacuum_step_hafnia_less_silica_eV": 1.479, "slab_gap_eV": 2.889, "highest_filled_state_shares": {"O": 0.95, "Si": 0.0, "Hf": 0.04, "Na": 0.01, "Ti": 0.0}, "lowest_empty_state_shares": {"O": 0.67, "Si": 0.26, "Hf": 0.0, "Na": 0.07, "Ti": 0.0}, "threshold_shift_V": -2.447, "largest_force_left_eV_per_angstrom": 2.23, "dopants": {"Na": {"effective_coordination_number": 4.06, "oxygen_bond_angstrom": 2.298, "share_of_its_oxygens_on_Si": 0.52, "share_of_its_oxygens_on_Hf": 0.48}, "Ti": {"effective_coordination_number": 4.12, "oxygen_bond_angstrom": 1.845, "share_of_its_oxygens_on_Si": 0.22, "share_of_its_oxygens_on_Hf": 0.78}}, "Si_O_Si_bridges": 48, "oxygens_on_one_Si": 2, "O_O_bonds": 0}, "structure_from_the_learned_potentials": {"cell_angstrom": [10.5, 10.5, 29.0], "elements": "O O O Si O O Si O O Si Si Si O O Si Si O Si O Si O Si Si Si O O Si O Si O O O Si Si O O Si O O Si O O Si O O O O O O O O O O Si O Si Si O O Si O O O O O O O O Si O O O O Hf Hf O O O O O O O O Hf Hf O O Hf O O O Hf O O O O Hf Hf O O O O Hf O Hf O O O Hf O Hf Hf O O O O O Hf Hf Hf O O O Hf Hf O O Hf O Hf O O O Hf O Hf O O O O Hf O Hf O O O Na Ti O Na Na Na O Ti Na O O O Na", "tags": "011011110011110001000010000011011101011110111101000011001110011110001010212112212221211212111111112222111222212212111221122122111222221121122211111111111111111", "positions_angstrom": [[9.99, 1.163, 5.686], [6.636, 1.491, 10.892], [5.197, 0.931, 12.887], [6.334, 0.602, 7.475], [10.022, 8.281, 9.667], [7.863, 5.221, 12.757], [8.435, 3.855, 12.121], [0.314, 9.339, 11.746], [8.33, 4.993, 8.178], [7.31, 4.896, 9.442], [0.065, 1.647, 9.55], [4.153, 8.648, 10.126], [8.158, 9.724, 11.063], [0.759, 2.684, 10.547], [10.016, 8.405, 8.066], [2.273, 7.023, 7.296], [2.165, 5.665, 6.398], [7.441, 6.557, 11.952], [5.89, 4.426, 8.762], [10.462, 2.546, 6.475], [2.137, 4.033, 8.467], [7.879, 7.685, 6.252], [3.854, 3.959, 11.902], [8.198, 4.75, 6.561], [9.816, 9.944, 7.565], [5.176, 10.099, 6.923], [4.969, 8.501, 7.145], [7.59, 0.715, 6.457], [6.237, 2.126, 12.334], [7.063, 6.22, 10.382], [8.616, 7.689, 7.69], [5.392, 3.494, 12.339], [0.928, 3.868, 11.619], [9.436, 8.708, 11.119], [2.608, 6.528, 8.821], [8.056, 3.885, 10.52], [9.007, 10.452, 6.24], [2.268, 3.686, 12.528], [3.697, 4.645, 10.411], [7.696, 0.516, 10.2], [2.582, 0.048, 12.05], [3.49, 7.952, 6.701], [4.541, 6.936, 12.844], [8.781, 7.5, 11.973], [9.069, 1.314, 9.972], [3.754, 2.189, 11.097], [8.546, 9.016, 5.489], [10.036, 3.874, 12.449], [6.987, 0.029, 8.84], [0.841, 7.789, 7.345], [8.214, 6.169, 5.718], [1.482, 3.083, 6.114], [4.248, 7.623, 11.362], [4.047, 0.72, 11.683], [6.249, 7.796, 6.407], [5.566, 3.624, 7.363], [2.398, 5.163, 9.639], [6.22, 7.19, 12.818], [1.102, 0.398, 9.712], [2.477, 4.132, 6.882], [10.492, 2.224, 8.057], [4.055, 5.403, 12.794], [4.662, 10.155, 10.574], [2.524, 8.888, 9.982], [5.262, 7.256, 17.765], [5.664, 2.043, 7.675], [4.088, 3.887, 6.735], [4.992, 8.235, 8.734], [1.611, 9.878, 10.903], [6.736, 4.058, 6.314], [1.148, 5.207, 10.682], [9.41, 3.754, 6.131], [3.624, 0.415, 21.498], [9.066, 0.372, 19.375], [2.212, 5.672, 21.983], [2.563, 4.01, 17.815], [2.433, 9.066, 19.795], [8.832, 2.174, 23.462], [8.834, 9.169, 23.463], [5.005, 5.685, 19.763], [1.097, 0.423, 21.697], [6.348, 3.924, 21.698], [0.775, 9.173, 23.509], [6.457, 5.63, 18.348], [10.128, 0.422, 23.09], [10.278, 5.617, 19.616], [7.465, 1.915, 16.275], [2.213, 9.172, 21.983], [2.456, 5.75, 19.766], [8.833, 5.674, 23.465], [9.912, 10.451, 17.388], [9.156, 3.885, 19.34], [7.753, 2.254, 19.821], [7.426, 0.323, 18.246], [7.747, 5.653, 19.918], [6.908, 9.416, 16.171], [3.888, 7.461, 19.384], [6.43, 2.212, 18.082], [8.876, 7.417, 21.505], [3.583, 9.17, 23.456], [8.876, 0.418, 21.506], [0.774, 2.173, 23.51], [1.13, 9.171, 18.082], [5.022, 2.215, 19.721], [1.214, 5.69, 18.085], [6.349, 0.425, 21.697], [3.623, 3.919, 21.499], [1.095, 3.922, 21.695], [4.876, 7.422, 23.084], [0.011, 4.06, 17.645], [7.464, 9.173, 21.99], [2.211, 2.173, 21.982], [7.74, 8.997, 19.853], [6.022, 2.172, 23.511], [4.956, 9.252, 19.375], [10.27, 9.212, 19.628], [10.223, 2.059, 19.2], [4.876, 0.421, 23.083], [10.128, 3.922, 23.089], [1.317, 2.368, 17.848], [2.484, 2.262, 19.783], [1.098, 7.422, 21.696], [6.349, 7.424, 21.699], [3.893, 3.911, 19.389], [4.876, 3.922, 23.083], [6.023, 5.672, 23.511], [7.8, 4.076, 17.879], [6.541, 8.908, 18.075], [4.902, 0.887, 17.605], [7.463, 2.173, 21.989], [3.581, 2.17, 23.453], [3.583, 5.674, 23.454], [0.776, 5.671, 23.509], [10.128, 7.421, 23.088], [2.217, 0.434, 17.998], [9.177, 7.386, 19.406], [3.625, 7.418, 21.498], [7.79, 7.257, 17.922], [0.081, 7.398, 17.852], [8.873, 3.921, 21.506], [7.463, 5.673, 21.991], [6.022, 9.174, 23.51], [3.831, 0.545, 19.306], [1.795, 9.019, 15.881], [2.658, 7.492, 17.736], [7.712, 2.6, 12.882], [2.256, 3.989, 15.118], [2.719, 7.508, 15.782], [1.721, 6.067, 15.837], [3.227, 1.916, 8.979], [8.96, 3.554, 15.984], [3.365, 0.594, 16.007], [3.906, 7.606, 14.169], [8.243, 0.239, 16.216], [0.511, 0.227, 14.987], [1.452, 2.072, 15.934], [8.851, 0.046, 14.605], [5.293, 3.986, 17.831], [7.08, 9.231, 13.942]]}, "structure_after_r2SCAN": {"cell_angstrom": [10.5, 10.5, 29.0], "elements": "O O O Si O O Si O O Si Si Si O O Si Si O Si O Si O Si Si Si O O Si O Si O O O Si Si O O Si O O Si O O Si O O O O O O O O O O Si O Si Si O O Si O O O O O O O O Si O O O O Hf Hf O O O O O O O O Hf Hf O O Hf O O O Hf O O O O Hf Hf O O O O Hf O Hf O O O Hf O Hf Hf O O O O O Hf Hf Hf O O O Hf Hf O O Hf O Hf O O O Hf O Hf O O O O Hf O Hf O O O Na Ti O Na Na Na O Ti Na O O O Na", "tags": "011011110011110001000010000011011101011110111101000011001110011110001010212112212221211212111111112222111222212212111221122122111222221121122211111111111111111", "positions_angstrom": [[9.99, 1.163, 5.686], [6.633, 1.254, 11.239], [4.938, 0.738, 12.982], [6.334, 0.602, 7.475], [10.095, 8.167, 9.65], [7.813, 5.161, 12.696], [8.471, 3.836, 12.042], [0.231, 9.35, 11.713], [8.33, 4.993, 8.178], [7.31, 4.896, 9.442], [-0.043, 1.628, 9.553], [4.087, 8.536, 10.085], [8.096, 9.507, 10.851], [0.711, 2.675, 10.485], [10.016, 8.405, 8.066], [2.273, 7.023, 7.296], [2.165, 5.665, 6.398], [7.448, 6.51, 11.912], [5.89, 4.426, 8.762], [10.462, 2.546, 6.475], [2.137, 4.033, 8.467], [7.879, 7.685, 6.252], [3.953, 3.656, 11.821], [8.198, 4.75, 6.561], [9.816, 9.944, 7.565], [5.176, 10.099, 6.923], [4.969, 8.501, 7.145], [7.59, 0.715, 6.457], [6.343, 1.848, 12.837], [7.109, 6.246, 10.317], [8.616, 7.689, 7.69], [5.404, 3.19, 12.49], [0.967, 3.847, 11.565], [9.405, 8.607, 11.066], [2.608, 6.528, 8.821], [8.04, 3.85, 10.468], [9.007, 10.452, 6.24], [2.32, 3.516, 12.38], [3.772, 4.471, 10.335], [7.612, 0.449, 10.299], [2.505, 0.073, 11.984], [3.49, 7.952, 6.701], [4.464, 6.728, 12.555], [8.817, 7.403, 11.965], [8.979, 1.267, 9.989], [3.822, 2.067, 10.953], [8.546, 9.016, 5.489], [10.066, 3.98, 12.334], [6.987, 0.029, 8.84], [0.841, 7.789, 7.345], [8.214, 6.169, 5.718], [1.482, 3.083, 6.114], [4.192, 7.306, 11.055], [4.036, 0.633, 11.659], [6.249, 7.796, 6.407], [5.566, 3.624, 7.363], [2.498, 5.137, 9.648], [6.11, 7.086, 12.634], [1.003, 0.372, 9.672], [2.477, 4.132, 6.882], [10.492, 2.224, 8.057], [4.14, 5.184, 12.643], [4.677, 9.884, 10.766], [2.483, 8.884, 9.978], [4.528, 7.154, 16.638], [5.664, 2.043, 7.675], [4.088, 3.887, 6.735], [4.992, 8.235, 8.734], [1.544, 9.88, 10.869], [6.736, 4.058, 6.314], [1.257, 5.2, 10.684], [9.41, 3.754, 6.131], [2.888, 0.307, 20.345], [8.302, 0.282, 18.234], [1.475, 5.564, 20.83], [1.81, 3.907, 16.709], [1.71, 8.976, 18.669], [8.096, 2.065, 22.31], [8.098, 9.061, 22.311], [4.296, 5.553, 18.608], [0.36, 0.314, 20.545], [5.611, 3.815, 20.545], [0.038, 9.065, 22.357], [5.709, 5.509, 17.199], [9.392, 0.313, 21.937], [9.536, 5.513, 18.493], [6.577, 1.754, 14.822], [1.476, 9.063, 20.831], [1.736, 5.637, 18.63], [8.097, 5.565, 22.312], [9.134, 10.378, 16.189], [8.393, 3.761, 18.217], [6.99, 2.132, 18.665], [6.697, 0.3, 17.004], [7.008, 5.513, 18.745], [6.351, 9.216, 15.061], [3.181, 7.349, 18.287], [5.618, 2.112, 16.899], [8.14, 7.308, 20.353], [2.846, 9.061, 22.303], [8.14, 0.309, 20.354], [0.038, 2.064, 22.358], [0.424, 9.049, 16.973], [4.309, 2.114, 18.503], [0.452, 5.568, 16.971], [5.612, 0.316, 20.545], [2.887, 3.811, 20.347], [0.359, 3.814, 20.542], [4.14, 7.314, 21.932], [-0.745, 3.943, 16.563], [6.728, 9.065, 20.838], [1.474, 2.065, 20.83], [6.997, 8.931, 18.669], [5.286, 2.064, 22.358], [4.229, 9.157, 18.221], [9.518, 9.129, 18.45], [9.469, 1.933, 18.088], [4.139, 0.313, 21.931], [9.392, 3.813, 21.936], [0.571, 2.248, 16.741], [1.766, 2.144, 18.64], [0.361, 7.313, 20.544], [5.613, 7.315, 20.547], [3.146, 3.81, 18.253], [4.14, 3.813, 21.931], [5.286, 5.563, 22.359], [7.003, 3.883, 16.732], [5.814, 8.79, 16.95], [4.146, 0.756, 16.418], [6.726, 2.065, 20.837], [2.845, 2.062, 22.301], [2.847, 5.565, 22.302], [0.04, 5.562, 22.357], [9.392, 7.313, 21.936], [1.457, 0.305, 16.887], [8.448, 7.274, 18.26], [2.889, 7.309, 20.346], [7.04, 7.124, 16.797], [-0.664, 7.281, 16.71], [8.137, 3.812, 20.354], [6.727, 5.564, 20.839], [5.286, 9.066, 22.358], [3.069, 0.416, 18.166], [1.11, 8.902, 14.813], [1.904, 7.409, 16.713], [7.877, 2.637, 12.904], [1.698, 3.905, 14.459], [2.11, 7.415, 14.824], [1.151, 5.961, 14.774], [2.824, 1.947, 9.04], [8.21, 3.624, 14.93], [2.604, 0.414, 14.829], [3.632, 7.519, 13.642], [7.538, 0.1, 15.112], [-0.198, 0.112, 13.944], [0.801, 1.907, 14.881], [8.059, 0.098, 13.426], [4.491, 3.896, 16.606], [6.398, 9.214, 12.832]]}, "run_times": ["melt and quench of 2 cells with the learned potential PET-MAD, 64 runs (159 atoms): 2,550 to 6,234 s each on 4 vCPUs (AMD EPYC, Intel Xeon).", "r²SCAN relaxation, 128 runs (159 atoms): 99 to 938 s each on 16 vCPUs (AMD EPYC, Intel Xeon).", "HSE06 single point, 4 runs (159 atoms): 542 to 815 s each on 16 vCPUs (AMD EPYC, Intel Xeon)."]}